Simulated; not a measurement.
{"material": "amorphous Ge₂₅Sb₅Te₅₃S₁₇", "nominal_atomic_percent": {"Ge": 25.0, "S": 17.0, "Sb": 5.0, "Te": 53.0}, "how_its_cells_were_made": "A learned potential (a NEP) cooled 6 melts of about 100 atoms (starting temperature 1200 K) at 0.7 K/ps, under 0.3 GPa, and another, PET-MAD, annealed them. VASP, in r²SCAN+rVV10 without spin, then relaxed each glass's atoms and volume at 0 K. The melts were cooled under a load, which was chosen to bring six trial glasses near their measured densities. So fast a quench leaves more disorder than a real glass has, and the composition may really crystallise or unmix.", "cell": "Number 6 of 6. One cell's values scatter about the glass's.", "atoms_in_the_cell": {"Ge": 25, "S": 17, "Sb": 6, "Te": 54}, "structure": {"method": "A learned potential's quench, last relaxed in r²SCAN+rVV10 by our DFT code.", "cubic_cell_side_angstrom": 14.852, "positions_angstrom": {"Ge": [[3.79, 1.74, 9.03], [6.78, 12.12, 10.24], [14.81, 9.94, 9.26], [4.61, 2.87, 1.03], [8.26, 14.08, 14.22], [3.69, 7.67, 4.08], [14.85, 14.29, 5.01], [9.89, 5.2, 10.25], [2.42, 7.19, 8.07], [11.97, 3.64, 7.07], [5.18, 10.39, 2.95], [8.66, 4.66, 5.32], [7.85, 8.26, 10.48], [13.67, 12.05, 11.89], [0.36, 8.76, 11.49], [5.97, 9.63, 14.0], [12.42, 9.29, 13.78], [13.69, 3.38, 0.71], [5.99, 2.97, 6.59], [4.08, 8.58, 10.61], [10.56, 11.06, 3.53], [4.63, 13.92, 1.81], [3.18, 10.24, 1.52], [13.61, 10.78, 5.98], [12.22, 12.72, 6.58]], "S": [[4.75, 11.92, 11.1], [5.81, 12.45, 3.43], [6.46, 4.93, 5.62], [5.1, 14.81, 8.66], [2.13, 7.43, 11.51], [4.38, 6.83, 9.04], [13.51, 14.54, 6.8], [9.9, 7.35, 10.87], [4.75, 9.41, 4.97], [14.31, 12.1, 9.68], [12.04, 10.49, 11.87], [3.7, 9.22, 14.44], [8.4, 3.87, 11.23], [7.32, 2.63, 8.32], [11.93, 4.53, 10.73], [3.92, 3.26, 7.34], [13.53, 9.16, 7.59]], "Sb": [[8.57, 13.03, 6.73], [6.45, 4.43, 9.81], [4.95, 0.25, 12.71], [0.77, 7.05, 0.16], [3.39, 13.1, 9.31], [11.67, 2.45, 12.12]], "Te": [[1.4, 0.78, 8.7], [11.42, 2.1, 1.08], [13.32, 5.93, 1.63], [5.97, 12.74, 14.43], [2.17, 12.54, 1.27], [7.33, 1.68, 13.86], [2.02, 14.45, 11.36], [1.99, 4.78, 14.38], [12.15, 3.35, 4.48], [1.77, 1.33, 5.59], [6.31, 11.6, 7.75], [2.46, 6.08, 5.72], [9.19, 2.21, 4.85], [10.84, 1.61, 8.25], [6.37, 0.96, 4.96], [9.41, 14.13, 1.66], [4.37, 3.02, 11.28], [14.18, 5.37, 4.37], [8.14, 5.14, 1.53], [13.94, 14.82, 2.55], [3.74, 14.32, 4.91], [10.4, 8.43, 0.23], [9.43, 6.47, 3.62], [12.61, 0.68, 10.14], [10.03, 11.28, 0.98], [11.15, 13.46, 4.34], [0.95, 10.92, 13.05], [13.29, 14.17, 13.18], [0.68, 5.78, 9.46], [6.7, 1.45, 1.79], [14.16, 10.61, 0.43], [6.15, 7.18, 12.15], [7.21, 7.8, 7.94], [1.01, 11.86, 5.13], [6.9, 8.87, 1.71], [14.3, 3.27, 13.04], [14.54, 4.19, 7.31], [10.2, 4.27, 14.68], [2.35, 9.83, 8.2], [7.77, 14.55, 10.5], [5.67, 4.49, 14.18], [0.7, 2.21, 2.16], [8.35, 10.61, 5.07], [5.09, 6.37, 2.26], [9.56, 8.67, 6.7], [8.59, 10.63, 11.34], [1.59, 8.65, 2.89], [13.49, 7.17, 12.65], [10.12, 5.55, 7.55], [12.43, 9.35, 4.09], [3.65, 3.95, 3.17], [3.05, 1.14, 14.65], [10.58, 12.13, 8.47], [9.89, 13.86, 12.16]]}}, "density": {"method": "The volume that VASP's r²SCAN+rVV10 gave after the learned potential's quench.", "known_error": "It was about 4% under the measured density in 32 chalcogenide glasses and films.", "g_per_cm3": 5.06}, "thermal_conductivity": {"method": "Calculated by the harmonic theory of Allen and Feldman, in r²SCAN+rVV10 without spin, by our plane-wave PAW DFT code. That relaxed the cell's atoms again at its volume, to 0.003 eV/Å, and found its force constants by perturbation theory, at 300 eV and Γ. They were interpolated to 4×4×4 wavevectors. The long-ranged forces of the Born charges are left out in this cell, where the filled and empty levels at that k-point, which may be a defect's, lie within 0.5 eV, and the levels there are smeared by 0.05 eV. A mode's diffusivity sums its couplings to the others by the heat flux, and we gave that sum's delta function a Gaussian's standard deviation of 0.33 meV, which is four spacings of the lower half of the modes. The modes have Bose–Einstein statistics, and the structure is frozen at every temperature. Anharmonicity, the long free paths of sound waves, any electrons' heat and a film's interfaces are left out.", "known_error": "It usually reads low, and it failed its check on changes. For about 35 chalcogenide glasses and films at room temperature, it gave a median of about 0.75 of the measured value, and 0.6 to 1.15 for eight in ten. Most bulk selenides read about 0.7, as did Ge₂Sb₂Te₅, the best-measured film, while one laboratory's films and two Te-rich glasses mostly read high. It followed the changes among bulk Ge–Ga–Se glasses, but among like tellurides it did worse than assuming none. Other temperatures are unchecked, and many such glasses soften or crystallise below 600 K.", "at_300_k_w_per_m_k": 0.139, "along_x_y_and_z_at_300_k_w_per_m_k": [0.133, 0.134, 0.148], "by_temperature_w_per_m_k": {"100 K": 0.13, "150 K": 0.135, "200 K": 0.137, "250 K": 0.138, "300 K": 0.139, "400 K": 0.139, "500 K": 0.139, "600 K": 0.14}}, "run_times": ["r²SCAN+rVV10 relaxation, perturbation theory and Allen–Feldman sums in our DFT code (102 atoms): 2,591 s on 16 vCPUs (AMD EPYC)."]}